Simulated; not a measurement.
{"formula": "Ba2Si", "space_group": "Pnma", "property": "point defect", "of": {"defect": "Ba vacancy", "site": ["Ba", "4c", 0.0189, 0.25, 0.1715]}, "method": {"name": "r²SCAN supercell at one k-point, searched from several starting structures in PBEsol, corrected for its size, and set against HSE06's band edges", "program": "VASP 6.6.1, with our DFT code for the band edges and the permittivity, and pydefect 0.10.1 for the correction"}, "notes": ["Only the nearest neighbours are listed, so longer bonds may be left out."], "caution": "Some of these results are doubtful; see the notes after them.", "values": {"host_band_gap_eV": 0.3, "stable_charges": [2, 0, -1, -2], "further_charges_may_be_stable": true, "transition_levels": [{"charges": "+2/0", "above_valence_band_eV": 0.0, "below_conduction_band_eV": 0.3}, {"charges": "0/-1", "above_valence_band_eV": 0.01, "below_conduction_band_eV": 0.3, "kind": "shallow acceptor"}, {"charges": "-1/-2", "above_valence_band_eV": 0.02, "below_conduction_band_eV": 0.28, "kind": "shallow acceptor"}], "formation_energy_with_fermi_level_at_valence_band_top_eV": {"+2": 1.93, "+1": 2.01, "0": 1.93, "-1": 1.94, "-2": 1.96}, "formation_energy_with_fermi_level_in_mid_gap_eV": 1.65, "growth_for_these_energies": {"favours_the_defect": "most", "chemical_potentials_from_elements_at_0_K_eV": {"Ba": -0.27}, "in_equilibrium_with": ["solid Ba₃Si₂ (structure by analogy)"]}, "opposite_growth": {"chemical_potentials_from_elements_at_0_K_eV": {"Ba": 0.0}, "in_equilibrium_with": ["elemental Ba"], "adds_to_formation_energy_eV": 0.27}}, "structure": {"cell": {"a": 8.465, "b": 5.411, "c": 10.121}, "sites": [["Ba", "4c", 0.0189, 0.25, 0.1715], ["Ba", "4c", 0.1464, 0.25, 0.5835], ["Si", "4c", 0.2492, 0.25, 0.9003]], "relaxed_in": "r²SCAN", "starting_structure": "a calculated one from the Materials Project"}, "ground_state": {"method": "r²SCAN", "program": "our DFT code", "energy_above_hull_meV_per_atom": 0, "magnetic_order": "none"}, "notes_on_the_results": {"notes": ["Charges from +2 to −2 were calculated, in a supercell of 48 atoms whose images lie 13.2 Å apart. There, at one mean-value k-point, away from Γ, VASP relaxed 16 defect structures with PBEsol, and then, with r²SCAN, the best at each charge that the defect held. A relaxation stops, often at its first step in the second functional, once it is predicted to gain under 4 meV more in the first or 8 meV in the second, and that gain is counted. One that runs out of steps may have up to 50 meV left. The size correction (after Kumagai and Oba) uses a static permittivity of 26 to 39 by axis, from our DFT code's perturbation theory with r²SCAN. That functional gives this crystal a direct gap of only 0.16 eV, so the permittivity is a rough one, from a coarse k-mesh that avoids the points of high symmetry. Of two sites it is on the one that is lowest at a charge of −2, by 0.08 eV in PBEsol. Its other charges were started only there, and on another site its levels may differ.", "Aligned by the mean electrostatic potential, HSE06's valence-band top lies 0.18 eV below r²SCAN's, and its conduction-band bottom level with r²SCAN's, whose gap is 0.13 eV with the supercell's settings. Unless it is said below, a deep level stays put while those edges move, so its depth changes by that edge's shift.", "The level (+2/0) takes more than one electron at once, but there the charge +1 lies 0.08 eV higher, so near that a negative U isn't shown. The level (0/−1) is shallow: no deeper state of its hole was found by a search that began in PBEsol, and a hydrogen-like model with a calculated band mass of 0.41 free-electron masses binds it by under 0.01 eV. The level (−1/−2) is shallow: no deeper state of its hole was found by a search that began in PBEsol, and a hydrogen-like model with a calculated band mass of 0.41 free-electron masses binds it by roughly 0.021 eV.", "At a charge of −2, its 5 nearest Si (at first 3.37 to 4.07 Å away) move about 0.25 Å outwards, and its 5 nearest Ba (at first 3.93 to 4.07 Å away) move about 0.3 Å inwards. At a charge of +2, one Si atom nearby moves 4.0 Å, into the empty site, and then has 2 Si at 2.40 to 2.42 Å.", "At a charge of +2 and 0 at least one starting structure didn't settle, or rearranged the whole cell, and is left out. At a charge of 0 or above, the vacancy's holes can bond the anions around it in many ways. So further starting structures brought those anions together, or moved one towards the empty site. The most promising new structures, if any, were also relaxed in r²SCAN, and count where it finds them clearly lower. A still lower one isn't ruled out. That near the valence-band top, and at so high a charge, (+2/0) may not lie in the gap at all, given the error of the correction for the cell's size.", "The remaining notes are on the crystal's structure and ground state.", "In r²SCAN, a gap as narrow as this crystal's is often half the real one, or less."], "on_the_method": {"known_error": "This sort of defect wasn't checked systematically, but donors' levels deeper than 0.1 eV were 0.4 eV from measured ones on average, and anion vacancies' 0.6 eV; formation energies were 0.5 eV off for Schottky and Frenkel pairs, nearly all in halides, and a like calculation of neutral oxygen vacancies was 0.8 eV off."}}, "run_times": {"this_property": ["Our DFT code, r²SCAN single point, 2 runs (12 atoms): 10 s (24 k-points) and 18 s (90 k-points) on 4 vCPUs (Intel Xeon).", "Our DFT code, HSE06 single point with band energies, 2 runs (12 atoms, 32 k-points): 69 s (bands at 2 k-points) and 92 s (bands at 4 k-points) on 32 vCPUs (Intel Xeon).", "Our DFT code, r²SCAN single point with band energies (12 atoms, 54 k-points, bands at 4 k-points): 15 s on 4 vCPUs (Intel Xeon).", "Our DFT code, r²SCAN DFPT permittivity and Born charges with their ground state (12 atoms, 24 k-points): 3.1 min on 16 vCPUs (Intel Xeon).", "Our DFT code, r²SCAN DFPT Γ-point phonons with their ground state (12 atoms, 24 k-points): 5.2 min on 16 vCPUs (Intel Xeon).", "pydefect, finite-size charge corrections, 13 runs: 2 s each on 4 vCPUs, summing to 26 s.", "Its runs, timed or not, include those on the perfect crystal, and any on an element, but not those behind its hull of competing phases."]}}